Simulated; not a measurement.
{"formula": "Mg5Pd4Au", "space_group": "P4/mmm", "property": "plasma frequency and Fermi velocity", "method": {"name": "r²SCAN", "program": "The DFT code and BoltzTraP2 26.3.1", "known_error": "In our tests on 28 metals, its plasma frequencies missed the measured ones by 13% in the median and were mostly too high, most of all in the magnets Fe and FeSn, at 1.7 and 2.6 times the measured."}, "notes": ["BoltzTraP2 interpolated the bands from 2079 irreducible k-points. The sums over the Fermi surface are at 300 K, without spin–orbit coupling. The plasma frequency is Drude's, unscreened. All electrons are taken to have one mean free path λ, which isn't calculated. Correlations that make electrons heavier are left out."], "values": {"plasma_frequency_eV": 6.5, "rms_fermi_velocity_1e5_m_per_s": 8.49, "resistivity_times_mean_free_path_1e-16_ohm_m2": 10.7, "lowest_plasma_frequency_eV": 6.48, "highest_plasma_frequency_eV": 6.52, "resistivity_times_mean_free_path_along_best_axis_1e-16_ohm_m2": 9.94, "resistivity_times_mean_free_path_along_worst_axis_1e-16_ohm_m2": 12.4}, "structure": {"cell": {"a": 3.128, "c": 16.425}, "sites": [["Mg", "1a", 0, 0, 0], ["Mg", "2g", 0, 0, 0.1959], ["Mg", "2g", 0, 0, 0.3924], ["Pd", "2h", 0.5, 0.5, 0.0973], ["Pd", "2h", 0.5, 0.5, 0.2933], ["Au", "1d", 0.5, 0.5, 0.5]], "relaxed_in": "r²SCAN", "starting_structure": "a calculated one from the Alexandria database"}, "ground_state": {"method": "r²SCAN", "program": "dft", "energy_above_hull_meV_per_atom": 2, "magnetic_order": "none"}, "notes_on_the_results": {"notes": ["The plasma frequency is 6.52 eV in the ab plane and 6.48 along c, with a root mean square of 6.50. On their own k-mesh, these sums have 0.36 states per eV and atom at the Fermi level.", "The resistivity times λ is 9.94 × 10⁻¹⁶ Ω m² in the ab plane and 12.4 along c, with a harmonic mean of 10.7."]}, "run_times": {"this_property": ["r²SCAN single point with band energies (10 atoms, 324 k-points, bands at 63 k-points): 12 s on 4 vCPUs (AMD EPYC).", "r²SCAN single point with band energies, 9 runs (10 atoms, 324 k-points): from 6 s (bands at 330 k-points) to 23 s (bands at 1,039 k-points) on 16 vCPUs (AMD EPYC), summing to 1.9 min.", "BoltzTraP2, band interpolation and Boltzmann transport, 5 runs (10 atoms, 10 bands): from 22 s (144 irreducible k-points) to 56 s (2,079 irreducible k-points) on 4 vCPUs (AMD EPYC), summing to 2.7 min.", "Together these used 41 vCPU-minutes."]}}